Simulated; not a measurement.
{"formula": "SeS", "space_group": "P2_12_12_1", "property": "effective masses", "method": {"name": "r²SCAN+rVV10 without spin–orbit coupling or phonons, as the bare bands' conductivity masses, averaged over each edge's carriers at 300 K", "program": "The DFT code and BoltzTraP2 26.3.1", "known_error": "In our tests against HSE06 with spin–orbit coupling, r²SCAN's mean masses were 8% off for the electrons of 12 semiconductors and 13% off for the holes of nine, which were mostly too light."}, "notes": ["A carrier's mass is the harmonic mean over directions.", "The distance to the next band is the least at one k-point, among the states within 0.1 eV of the edge.", "Coordinates of k are in the reciprocal axes of the conventional cell.", "The remaining notes are on the crystal's structure and ground state.", "The gap in r²SCAN+rVV10 is typically 20 to 30% too narrow, by our tests."], "caution": "The crystal's structure or ground state is in some doubt; see the notes after the results.", "structure": {"cell": {"a": 7.356, "b": 6.777, "c": 8.402}, "sites": [["Se", "4a", -0.0025, 0.1759, 0.0736], ["Se", "4a", 0.3114, 0.7745, 0.1034], ["S", "4a", 0.2485, 0.5708, 0.3108], ["S", "4a", 0.2463, 0.0648, 0.2009]], "relaxed_in": "r²SCAN+rVV10", "starting_structure": "a calculated one from the Alexandria database"}, "values": {"electron_mass_mₑ": 1.0, "electron_masses_by_direction_mₑ": {"along a": 0.49, "along c": 2.1, "along b": 2.1}, "electron_density_of_states_mass_mₑ": 2.0, "effective_density_of_conduction_states_at_300_K_per_cm3": 6.9e+19, "conduction_bottom_at": "Γ", "distance_to_the_next_conduction_band_eV": 0.01, "hole_mass_mₑ": 1.5, "hole_masses_by_direction_mₑ": {"along b": 0.95, "along a": 1.3, "along c": 7.6}, "hole_density_of_states_mass_mₑ": 3.2, "effective_density_of_valence_states_at_300_K_per_cm3": 1.4e+20, "valence_top_at": "near k = (0.44, 0, 0)", "distance_to_the_next_valence_band_eV": 0.0}, "ground_state": {"method": "r²SCAN+rVV10", "program": "dft", "energy_above_hull_meV_per_atom": 56, "magnetic_order": "none"}, "notes_on_the_results": {"notes": ["The remaining notes are on the crystal's structure and ground state.", "The crystal's relaxation moved far from the starting structure.", "Another structure of this formula, one built by analogy with a form of TeSe, in space group P1, lies 14 meV per atom below the crystal."]}, "run_times": {"this_property": ["r²SCAN+rVV10 single point with band energies, 6 runs (16 atoms, 24 k-points): from 10 s (bands at 30 k-points) to 46 s (bands at 320 k-points) on 16 vCPUs (AMD EPYC), summing to 3.3 min.", "r²SCAN+rVV10 single point with band energies (16 atoms, 24 k-points, bands at 2 k-points): 16 s on 4 vCPUs (AMD EPYC).", "BoltzTraP2, band interpolation and Boltzmann transport (16 atoms, 6 bands, 577 irreducible k-points): 10 s on 4 vCPUs (Intel Xeon).", "Together these used 54 vCPU-minutes."]}}